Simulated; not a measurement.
{"material": "amorphous Al₆₈Mg₂₂Si₁₀ oxide", "nominal_atomic_percent": {"Al": 27.87, "Mg": 9.02, "O": 59.02, "Si": 4.1}, "how_its_cells_were_made": "The learned potential PET-MAD-S 1.6 cooled 6 melts of about 100 atoms (starting temperature 3100 to 3400 K) at 68 to 74 K/ps, with its pressure corrected to DFT's, to 45% of their starting temperature, and then to 300 K in a few ps. VASP, in r²SCAN+rVV10 without spin, then relaxed each glass's atoms and volume at 0 K. Springs kept the hot anions from pairing. So fast a quench leaves more disorder than a real glass has, and the composition may really crystallise or unmix.", "cell": "Number 3 of 6. One cell's values scatter about the glass's.", "atoms_in_the_cell": {"Al": 28, "Mg": 9, "O": 59, "Si": 4}, "structure": {"method": "A learned potential's quench, last relaxed in r²SCAN+rVV10 by our DFT code.", "cubic_cell_side_angstrom": 10.338, "positions_angstrom": {"Al": [[3.91, 6.21, 1.54], [2.84, 9.5, 4.59], [1.51, 1.83, 3.89], [8.18, 7.36, 5.19], [1.15, 6.4, 0.36], [3.66, 8.0, 6.98], [1.65, 1.93, 7.94], [1.54, 1.46, 0.7], [3.49, 3.32, 2.71], [4.72, 5.66, 4.41], [1.84, 8.02, 2.76], [4.22, 5.37, 7.1], [4.53, 0.62, 8.0], [9.35, 0.32, 7.77], [7.14, 4.79, 6.64], [5.21, 7.06, 9.71], [5.6, 1.26, 0.63], [5.84, 9.9, 5.49], [3.75, 9.62, 10.28], [8.14, 2.1, 10.18], [6.63, 6.33, 2.35], [4.98, 8.78, 2.53], [5.22, 1.4, 3.74], [2.01, 4.62, 5.26], [2.85, 4.04, 9.93], [7.26, 1.73, 6.8], [7.0, 9.15, 0.45], [9.27, 7.77, 9.36]], "Mg": [[7.1, 8.53, 7.55], [0.01, 4.45, 8.53], [0.22, 9.42, 0.75], [9.79, 10.13, 4.61], [9.77, 2.74, 5.7], [6.63, 3.7, 1.89], [8.7, 8.26, 2.46], [4.27, 2.76, 6.1], [1.63, 9.14, 8.58]], "O": [[1.68, 5.25, 9.48], [3.24, 4.72, 3.9], [9.09, 6.02, 9.31], [3.43, 4.37, 1.24], [4.28, 4.19, 8.9], [7.95, 6.83, 3.57], [0.7, 0.43, 8.21], [1.12, 3.25, 4.78], [4.47, 6.8, 8.13], [1.96, 2.52, 9.69], [8.5, 10.19, 2.94], [7.69, 5.25, 1.31], [10.03, 1.68, 3.62], [4.4, 1.01, 9.71], [9.83, 8.16, 5.38], [3.64, 9.32, 8.42], [5.1, 9.91, 1.12], [3.19, 9.19, 2.87], [8.74, 8.61, 0.47], [8.26, 1.52, 8.47], [5.47, 4.68, 5.95], [0.82, 5.84, 5.71], [5.7, 2.39, 7.7], [2.06, 10.15, 0.29], [0.29, 8.64, 2.48], [0.44, 3.02, 7.37], [5.46, 10.01, 3.72], [1.79, 8.0, 7.0], [6.49, 8.19, 9.38], [7.04, 8.65, 5.57], [10.21, 5.64, 1.23], [6.72, 4.73, 8.37], [2.2, 6.67, 1.75], [8.87, 0.79, 6.13], [7.97, 3.31, 6.24], [7.88, 6.33, 6.53], [8.11, 2.37, 1.8], [1.93, 7.91, 4.52], [5.44, 5.92, 0.69], [8.96, 8.94, 8.1], [1.52, 0.27, 4.72], [3.2, 1.48, 7.21], [3.67, 2.14, 4.2], [6.62, 8.13, 1.87], [6.35, 2.89, 10.25], [4.69, 7.0, 3.03], [5.19, 2.23, 2.16], [10.12, 1.04, 1.0], [5.91, 4.89, 3.25], [6.06, 1.47, 5.3], [3.95, 6.63, 5.77], [0.68, 7.89, 9.81], [7.21, 0.56, 0.29], [2.99, 4.23, 6.65], [6.07, 10.29, 7.29], [3.9, 7.84, 0.33], [9.15, 3.62, 10.03], [4.1, 9.32, 5.8], [2.12, 2.17, 2.21]], "Si": [[5.78, 3.56, 8.86], [0.92, 7.43, 5.71], [8.96, 5.11, 0.38], [9.11, 1.24, 2.37]]}}, "density": {"method": "The volume that VASP's r²SCAN+rVV10 gave after the learned potential's quench.", "known_error": "It was 4% from the measured density (root mean square) in 45 oxide glasses and dense films.", "g_per_cm3": 3.05}, "thermal_conductivity": {"method": "Calculated by the harmonic theory of Allen and Feldman, in r²SCAN+rVV10 without spin, by our plane-wave PAW DFT code. That relaxed the cell's atoms again at its volume, to 0.003 eV/Å, and found its force constants by perturbation theory, at 500 eV and Γ. They were interpolated to 4×4×4 wavevectors, with the long-ranged forces of the Born charges. A mode's diffusivity sums its couplings to the others by the heat flux, and we gave that sum's delta function a Gaussian's standard deviation of 1.5 meV, which is four spacings of the lower half of the modes. The modes have Bose–Einstein statistics, and the structure is frozen at every temperature. Anharmonicity, the long free paths of sound waves, any electrons' heat and a film's interfaces are left out.", "known_error": "It usually reads low, and it failed its check on films. For about 55 bulk oxide glasses at room temperature, it gave a median 0.8 of the measured value, and 0.65 to 1.1 for eight in ten. About a quarter of those were measured as diffusivities, which we multiplied by our own heat capacities. For 19 oxide and nitride films the median was 0.8 too, but that range was 0.5 to 1.6, and it predicted the changes between one laboratory's films no better than assuming none. In–Zn and In–Ga–Zn oxides read 0.45 to 0.75, and no oxide of Hf or Zr could be checked. Other temperatures are nearly unchecked, and the cold values can be much lower still, as Si₃N₄'s was at 100 K.", "at_300_k_w_per_m_k": 1.38, "along_x_y_and_z_at_300_k_w_per_m_k": [1.34, 1.46, 1.35], "by_temperature_w_per_m_k": {"100 K": 0.537, "150 K": 0.849, "200 K": 1.09, "250 K": 1.26, "300 K": 1.38, "400 K": 1.54, "500 K": 1.63, "600 K": 1.69}}, "dielectric_response": {"method": "Perturbation theory in r²SCAN+rVV10 by our DFT code, on a shifted 2×2×2 mesh, with the ions' part from the harmonic modes at Γ. One soft mode can dominate that part in a cell.", "known_error": "These weren't themselves checked against measurements. In 356 oxide cells both constants were a median 2% above those of a method in VASP, whose static constant erred by about 25% against measured oxides. That one was 1.6 to 1.8 times too high for five of nine films with much La or Zr, and only 0.4 to 0.6 of the four highest measured constants, those of Nb₂O₅, SrTa₂O₆, LaLuO₃ and a bismuth borate.", "electronic_dielectric_constant": 2.74, "static_dielectric_constant": 8.1, "mean_born_charges_e": {"Al": 2.71, "Mg": 2.03, "O": -1.81, "Si": 3.07}}, "run_times": ["r²SCAN+rVV10 relaxation, perturbation theory with a field and Allen–Feldman sums in our DFT code (100 atoms): 342 s on 16 vCPUs (AMD EPYC)."]}